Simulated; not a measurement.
{"formula": "Tl5PaSe5", "space_group": "C2/m", "property": "relaxed structure and formation energy", "method": {"name": "r²SCAN+rVV10", "program": "dft", "known_error": "On compounds of Pa to Cm in our tests, with or without rVV10, it missed over 50 measured formation enthalpies by 0.07 to 0.08 eV per atom and 147 volumes by 2.2% on average. Its competing phases and elements may have used any of our builds. Put on one zero, their energies agreed within 0.13 meV per atom in nine of ten, but about one magnetic run in fifty ended in another state."}, "notes": ["A learned potential took the relaxation's first steps, and DFT finished it. No distortion of lower symmetry was looked for, except any that an order of spins or orbitals brings, so the crystal may be unstable against one.", "The values with spin–orbit coupling rest on a further run, with no atom moved. All the others leave it out. With Pa to Cm we haven't tested the coupling's effect on the formation energy against measurement, and it can differ much between functionals and between programs.", "The hull is built from a list of measured and predicted phases of these elements, in the same method. Most of those were relaxed by a learned potential and then loosely by DFT, which in a few left the potential's cell as it was.", "In our tests the cohesive energies of Th to Cm missed by up to 1 eV per atom.", "Without spin–orbit coupling, which lowers free atoms of Tl, Pb, Bi and Po, the cohesive energy is too high.", "A label such as Tl1 counts that element's sites, in the structure's order.", "Our list of phases has no other structure of this formula, so none was compared.", "Few compounds of Pa have been made, so a missing competing phase is likelier than usual.", "Protactinium has no stable isotope, so this crystal is radioactive.", "Without spin–orbit coupling, a narrow gap in r²SCAN+rVV10 of a compound of Sb, Te, Hg or Tl can be too wide as well as too narrow.", "With spin–orbit coupling a gap in r²SCAN+rVV10 is usually too narrow, so it needn't be nearer the real one than the gap without."], "values": {"formation_energy_eV_per_atom": -0.763, "energy_above_hull_meV_per_atom": 33, "cohesive_energy_eV_per_atom": 3.69, "band_gap_eV": 1.13, "gap_is_direct": false, "least_direct_gap_eV": 1.26, "density_g_per_cm3": 7.79, "volume_Å3_per_atom": 31.94, "magnetic_order": "none", "formation_energy_with_spin_orbit_eV_per_atom": -0.712, "band_gap_with_spin_orbit_eV": 1.03, "least_direct_gap_with_spin_orbit_eV": 1.09, "dimensions_of_bonding": 3, "is_polar": false, "nearest_neighbours_Å": {"Pa–Se": 2.7, "Tl–Se": 3.06}, "neighbours": {"Tl1": "4 Se (2 at 3.14 and 2 at 3.42 Å) [TlSe₄ square, angles 72 to 108°]", "Tl2": "5 Se at 3.10 to 3.31 Å [TlSe₅ square pyramid]", "Tl3": "5 Se at 3.06 to 3.43 Å", "Pa": "6 Se (2 at 2.70, 2 at 2.75 and 2 at 3.00 Å) [PaSe₆ octahedron, uneven bonds]", "Se1": "2 Pa at 3.00 Å and 4 Tl (2 at 3.10 and 2 at 3.30 Å)", "Se2 and Se3": "1 Pa at 2.70 to 2.75 Å and 5 Tl at 3.06 to 3.43 Å"}, "shortest_distances_of_other_pairs_Å": {"Tl–Tl": 3.82}, "lowest_mixture_of_other_formulas": [{"formula": "Tl3PaSe4", "space_group": "Cmmm", "share_of_atoms": 0.727, "formation_energy_eV_per_atom": -0.936, "structure_is_from": "Alexandria"}, {"formula": "Tl2Se", "space_group": "P3", "share_of_atoms": 0.273, "formation_energy_eV_per_atom": -0.424, "structure_is_by_analogy": true}], "energy_above_that_mixture_meV_per_atom": 33}, "structure": {"cell": {"a": 14, "b": 6, "c": 9.122, "beta": 113.51}, "sites": [["Tl", "2a", 0, 0, 0], ["Tl", "4i", 0.2976, 0, 0.1908], ["Tl", "4i", 0.3548, 0, 0.7101], ["Pa", "2c", 0, 0, 0.5], ["Se", "2d", 0, 0.5, 0.5], ["Se", "4i", 0.1415, 0, 0.8059], ["Se", "4i", 0.1596, 0, 0.3975]], "relaxed_in": "r²SCAN+rVV10", "before_relaxation": {"source": "a calculated one from the Open Quantum Materials Database", "space_group": "C2/m", "cell": {"a": 14.511, "b": 6.128, "c": 9.138, "beta": 112.63}, "sites": [["Tl", "2a", 0, 0, 0], ["Tl", "4i", 0.3018, 0, 0.1949], ["Tl", "4i", 0.3423, 0, 0.6935], ["Pa", "2c", 0, 0, 0.5], ["Se", "2d", 0, 0.5, 0.5], ["Se", "4i", 0.1395, 0, 0.8031], ["Se", "4i", 0.1513, 0, 0.3869]]}}, "notes_on_the_results": {"notes": ["Through its 4 Se, Tl1 shares edges with 2 Tl and 2 Pa, and corners with 12 Tl (Tl–Se–Tl 75 to 162°). Through its 5 Se, Tl2 shares edges with 6 Tl and 2 Pa, and corners with 7 Tl (Tl–Se–Tl 90 to 180°) and 2 Pa. Through its 5 Se, Tl3 shares edges with 5 Tl and 3 Pa, and corners with 9 Tl (Tl–Se–Tl 75 to 180°). Through its 6 Se, Pa shares edges with 12 Tl, and corners with 4 Tl and 2 Pa (Pa–Se–Pa 180°).", "The formation energy is relative to hcp Tl, tetragonal Pa and trigonal Se.", "No moments survive from a start with parallel spins.", "The band gap is indirect, from the zone-boundary point k = (0.5, 0.5, −0.5) to a point near k = (0.15, 0.27, 0.1). The least direct gap lies at the zone-boundary point k = (0.5, 0.5, 0). Here k is in the reciprocal axes of the conventional cell."]}, "run_times": {"relaxation_and_ground_state": ["The learned potential PET-MAD, first guess at the structure, which DFT may not use (11 atoms): 14 s on 4 vCPUs (AMD EPYC).", "r²SCAN+rVV10 single point, 2 runs (11 atoms): 11 s (24 k-points) and 20 s (30 k-points, spin-polarised) on 4 vCPUs (Intel Xeon).", "r²SCAN+rVV10 relaxation, 2 runs (11 atoms): 8 s (108 k-points, 2 steps) and 18 s (30 k-points, 8 steps) on 16 vCPUs.", "r²SCAN+rVV10 single point with band energies, 2 runs (11 atoms, 30 k-points): 18 s (bands at 85 k-points) and 33 s (bands at 74 k-points) on 16 vCPUs (Intel Xeon).", "r²SCAN+rVV10 single point with band energies (11 atoms, 30 k-points, bands at 15 k-points): 16 s on 4 vCPUs (Intel Xeon).", "r²SCAN+rVV10+SOC single point with band energies, 2 runs (11 atoms, 24 k-points): 23 s (bands at 12 k-points) and 33 s (with a search for the band edges over many further k-points) on 16 vCPUs (Intel Xeon).", "Together these used 40 vCPU-minutes."]}}